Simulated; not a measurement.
{"property": "migration barrier of a dopant or an impurity", "host": "ZrSiO4", "host_structure": "zircon-type", "guest": "V", "defect": "interstitial V", "charge": 2, "unpaired_electrons": 3, "choice_of_charge": "A rough first look in r²SCAN tried the charges +5, +4, +3 and +2. This one was taken as the lowest of those over part of the gap. It needn't be the stable one at a given Fermi level.", "definition": "The highest point of the lowest path that was found on which the guest can travel without end in at least one direction, counted from the defect's lowest form (a form is a relaxed local minimum), at a fixed charge and spin. As for diffusion in equilibrium, the path needn't pass through that form, though a guest that starts there has to get out of it first. The guest may take a host atom's site while that atom stays beside it (within 3.3 Å for the lowest form, unless the path has a lower one, and about 4.7 Å on the way, or 0.3 Å more in the larger cell). It leaves out the energy to form the defect, and any trapping at others.", "method": "Plane-wave PAW DFT in our DFT code, on the host's r²SCAN lattice, with the supercell fixed and all atoms free. Forms were relaxed from many starts and joined by climbing-image elastic bands, in r²SCAN at 420 eV, in 96 sites with one mean-value k-point. The search then went on from its low forms and hops in 324 sites with the Γ point. In all it took 144 relaxations and 90 bands in r²SCAN. r²SCAN's barrier is from single points on the deciding structures, at 520 eV with one mean-value k-point. HSE06's adds to each of those the change from r²SCAN to HSE06 in the 96-site cell, where both relaxed the forms and the bands. HSE06 had no search of its own. The number of unpaired electrons was held, and a path on which it changes could be lower. A charged cell has a uniform background, and no correction, which would nearly cancel in a barrier. There is no zero-point, thermal, spin–orbit or added dispersion term.", "known_errors": "Against measured barriers of interstitials, r²SCAN missed 13 in covalent semiconductors, mostly silicon, by 0.11 eV on average (at worst 0.75 too low); 5 of H, Li and He in TiO₂, SnO₂ and In₂O₃ by 0.42 eV on average (at worst 1.15 too low); and 10 loosely measured ones, most in nitrides, by 0.43 eV on average (at worst 1.15 too low). HSE06 did about as well. None was of a halogen or in HfO₂, ZrO₂ or Al₂O₃, and a measured barrier can include trapping or be along a harder direction. The search can miss a lower form or path. A second one, with other random starts and twice the effort, moved 3 of 97 barriers by over 0.1 eV. VASP, on the same structures, came within 0.02 eV of 18 r²SCAN barriers of closed-shell defects in hosts with a gap, on average, and 0.11 at worst.", "migration_barrier_eV": {"r2SCAN": 1.05, "HSE06": 1.02}, "r2SCAN_barrier_is_for_travel": "along [0 0 1]", "directions": {"about": "These are r²SCAN's as relaxed, and those by extent count from form A. Directions and planes are in the conventional cell, and stand for their equivalents, which together may span more dimensions than one path does. All but the lowest had a lighter search, and so are upper bounds.", "r2SCAN_barriers_by_extent_of_travel_eV": {"along [0 0 1]": 1.06, "in all three dimensions": 3.02}}, "path": {"about": "Structures and energies here are r²SCAN's as relaxed, before the final single points, and energies count from form A. A letter stands for all of a form's copies by symmetry, and a hop may be taken either way. Up to five of the lowest forms are listed, with those on the path. Other atoms than those named may lie well off their sites.", "forms": {"A": {"r2SCAN_energy_eV": 0.0, "is": "V between the sites. Nearest to the guest are 6 O at 1.98 to 2.13 Å."}, "B": {"r2SCAN_energy_eV": 1.44, "is": "V between the sites. Nearest to the guest are 6 O at 1.92 to 2.14 Å."}, "C": {"r2SCAN_energy_eV": 2.02, "is": "V between the sites. Nearest to the guest are 6 O at 1.95 to 2.23 Å."}, "D": {"r2SCAN_energy_eV": 2.48, "is": "V between the sites. Nearest to the guest are 6 O at 1.89 to 2.17 Å and 1 Si at 2.30 Å."}, "E": {"r2SCAN_energy_eV": 2.87, "is": "V between the sites. Nearest to the guest are 6 O at 1.97 to 2.10 Å and 2 Si at 2.22 Å."}}, "hops": [{"hop": 1, "between": ["A", "A"], "largest_moves": "V by 1.5 Å", "r2SCAN_energies_along_it_eV": [0.0, 0.64, 1.06, 0.39, 0.0], "is_the_highest": true, "its_moments_or_occupations_change_on_the_way": true}], "a_sequence_of_hops_that_repeats": [1], "at_the_highest_saddle": "Nearest to the guest are 5 O at 1.96 to 2.21 Å and 1 O at 2.41 Å."}, "other_spins_with_energies_over_this_lowest_form": [{"unpaired_electrons": 1, "lowest_form_eV": {"r2SCAN_in_the_smaller_cell": 0.68}, "top_of_its_path_eV": {"r2SCAN_in_the_smaller_cell": 1.16}}], "r2SCAN_as_relaxed_by_sites_in_the_supercell_eV": {"96": 1.11, "324": 1.05, "96, for the larger cell's form and saddle": 1.11}, "structures": {"about": "The cells are the host's r²SCAN ones. The atoms are those within 4.5 Å of the guest, in Å from it, as r²SCAN relaxed them. The saddle needn't lie beside the lowest form.", "space_group": "I4_1/amd (141)", "conventional_cell_ang": [[6.624, 0.0, 0.0], [0.0, 6.624, 0.0], [0.0, 0.0, 5.988]], "supercell_ang": [[-9.935, 9.935, 8.982], [9.935, -9.935, 8.982], [9.935, 9.935, -8.982]], "lowest_form": ["V 0.00 0.00 0.00", "O 1.93 -0.35 0.29", "O -1.93 -0.35 -0.29", "O 0.43 1.66 -1.16", "O -0.44 1.66 1.16", "O 0.40 -1.41 -1.54", "O -0.40 -1.41 1.54", "Si 1.82 -1.64 -0.75", "Si -1.82 -1.64 0.75", "Zr 1.81 1.90 0.80", "Zr -1.82 1.90 -0.81", "O 1.68 0.56 2.64", "O -1.68 0.56 -2.64", "Zr 1.73 -1.58 2.27", "Zr -1.73 -1.58 -2.28", "Si 1.67 1.75 -2.24", "Si -1.68 1.75 2.24", "O 1.77 -2.80 0.36", "O -1.78 -2.80 -0.36", "O 2.88 1.82 -1.16", "O -2.89 1.82 1.16", "O -1.69 0.52 3.30", "O 1.69 0.52 -3.30", "O 2.90 -1.64 -1.91", "O -2.90 -1.64 1.91", "O 1.64 3.89 0.32", "O -1.64 3.89 -0.33", "O 1.68 3.00 2.68", "O -1.68 3.00 -2.68", "O 3.81 1.80 1.19", "O -3.82 1.80 -1.19", "O 0.43 -1.53 4.11", "O -0.43 -1.53 -4.11", "Zr -1.70 -1.54 3.81", "Zr 1.70 -1.54 -3.81", "Si 1.66 1.76 3.74", "Si -1.66 1.76 -3.75", "O 3.78 -1.56 1.85", "O -3.78 -1.56 -1.85"], "highest_saddle": ["V 0.00 0.00 0.00", "O -0.61 1.84 0.34", "O 1.80 -0.61 -0.55", "O -0.47 -1.75 0.88", "O -1.66 -0.49 -1.05", "O 1.41 0.39 1.66", "O 0.42 1.45 -1.88", "Si -1.80 -1.84 -0.11", "Zr 1.85 1.82 -0.12", "Si -1.84 1.68 1.42", "Zr 1.74 -1.86 1.43", "Si 1.67 -1.84 -1.63", "O -1.72 0.38 2.39", "Zr -1.82 1.71 -1.64", "O 0.40 -1.75 -2.63", "O -3.00 1.63 0.30", "O 1.65 -3.01 -0.52", "O -2.95 -1.79 1.00", "Si 1.56 1.57 2.84", "O -1.77 -2.97 -1.23", "O 0.40 -1.73 3.27", "O 1.68 2.83 1.80", "Si 1.59 1.55 -3.06", "Zr -1.73 -1.72 2.93", "O 2.86 1.65 -2.03", "O -1.70 0.38 -3.48", "Zr -1.70 -1.75 -3.15", "O 3.80 1.57 0.32", "O 1.61 3.77 -0.54", "O -1.82 2.85 2.52", "O 0.35 1.60 3.91", "O 3.75 -1.75 0.98", "O -1.74 3.73 -1.21", "O 2.86 -1.81 -2.72", "O 1.61 0.34 -4.13"]}, "warnings_in_any_run_including_those_set_aside": {"cutoff_below_recommended": "The cutoff of 420 eV is below the recommended 500 eV.", "changed_orbitals": "An atom's p, d or f electrons moved to other orbitals or atoms between two SCF runs.", "changed_spin": "The magnetic moment of an atom or the cell changed by 0.5 Bohr magnetons between two SCF runs.", "neb_electronic_states": "The barrier may be based on energies from two different electronic states.", "neb_end_point": "The first end point is at least 0.459 eV higher than another geometry on the same side of the energy maximum, so the barrier from this end point is underestimated.", "band_order_not_read": "Two electronic states cross at the path's highest point.", "lost_moment": "An atom or the cell lost its initial magnetic moment.", "barrier_in_doubt": "The barrier may be inaccurate."}, "run_times": ["a first look at one charge, with several r²SCAN relaxations side by side, in our DFT code (97 atoms): 313 s on 16 vCPUs (AMD EPYC).", "a stretch of the search, which is many r²SCAN relaxations and elastic bands, in our DFT code, 6 runs (97 atoms): 4,330 to 6,931 s each on 16 vCPUs (AMD EPYC, Intel Xeon).", "r²SCAN single point, in our DFT code, 6 runs (97 atoms): 14 to 30 s each on 16 vCPUs (AMD EPYC, Intel Xeon).", "a stretch of the search, which is many r²SCAN relaxations and elastic bands, in our DFT code (325 atoms): 5,165 s on 32 vCPUs (AMD EPYC).", "r²SCAN single point, at the higher cutoff and on the finer mesh, in our DFT code, 2 runs (325 atoms): 227 to 245 s each on 16 vCPUs (AMD EPYC).", "relaxations in r²SCAN and then in HSE06, in our DFT code (97 atoms): 190 s on 16 vCPUs (AMD EPYC).", "elastic bands in r²SCAN and then in HSE06, with their ends' relaxations, in our DFT code (97 atoms): 1,152 s on 16 vCPUs (AMD EPYC).", "HSE06 single point, in our DFT code (97 atoms): 122 s on 16 vCPUs (AMD EPYC)."]}